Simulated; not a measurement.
{"formula": "HfNiZn5", "space_group": "P4/mmm", "property": "surface energy and work function", "of": {"face": "(1 1 2)", "termination": "2 Zn, with HfNiZn at 0.20 Å beneath it as cut"}, "method": {"name": "r²SCAN on a slab", "program": "dft", "known_error": "In our r²SCAN tests, work functions were 0.2 eV too low on average and up to 0.7 (37 faces of 16 crystals), and five elements' mean surface energies within 21% of measurement; compounds' are untested."}, "notes": ["The slab has no spin, so any moment that Ni would take up at the face is left out.", "The surface stress is rough: in our test on one face of a metal, it went from 0.8 to 1.9 N/m with the mesh and the thickness.", "The cut breaks 19.9 Zn–Zn (2.54 to 2.93 Å), 12.0 Hf–Zn (2.78 to 2.93 Å), 8.0 Ni–Zn (2.43 Å) and 4.0 Hf–Ni (3.12 Å) bonds per nm², for the two new faces together.", "The slab is bare and stoichiometric. A learned potential (PET-OMat) chose its cut and starting positions, from which r²SCAN relaxed it, with its middle held. A reconstruction may have been missed, and no other thickness was tried.", "The values leave out spin–orbit coupling."], "values": {"surface_energy_J_per_m2": 1.5, "work_function_eV": 4.13, "tensile_surface_stress_averaged_over_directions_N_per_m": 0.4, "outer_atoms_move_out_from_slab_middle_A": {"Zn": 0.05}}, "structure": {"cell": {"a": 4.141, "c": 6.248}, "sites": [["Hf", "1a", 0, 0, 0], ["Ni", "1b", 0, 0, 0.5], ["Zn", "1c", 0.5, 0.5, 0], ["Zn", "4i", 0, 0.5, 0.2968]], "relaxed_in": "r²SCAN", "starting_structure": "a calculated one from the Alexandria database", "slab": {"atoms": 35, "thickness_A": 10.7, "surface_cell": {"a": 5.86, "b": 8.56, "gamma": 90.0}}}, "ground_state": {"method": "r²SCAN", "program": "dft", "energy_above_hull_meV_per_atom": 37, "magnetic_order": "none"}, "run_times": {"this_property": ["The learned potential PET-OMat, first guess at the structure, which DFT may not use (7 atoms): 12 s on 4 vCPUs (Intel Xeon).", "The learned potential PET-OMat, screening and relaxations of candidate slabs, 3 runs (at most 112 atoms): from 58 s (1 face) to 6.4 min (13 faces) on 16 vCPUs (AMD EPYC), summing to 8.9 min.", "r²SCAN relaxation in a fixed cell, 4 runs (cell with vacuum): from 13 s (21 atoms, 81 k-points, 4 steps) to 36 s (35 atoms, 35 k-points, 5 steps) on 16 vCPUs (AMD EPYC), summing to 1.8 min.", "r²SCAN single point, 5 runs: from 11 s (14 atoms, 1,100 k-points) to 59 s (35 atoms, 70 k-points, cell with vacuum) on 16 vCPUs, summing to 2.8 min.", "r²SCAN single point, 3 runs (7 atoms): from 48 s (2,156 k-points) to 2.5 min (2,170 k-points) on 4 vCPUs (Intel Xeon), summing to 4.5 min.", "Together these used 3.9 vCPU-hours.", "These runs were for 4 cuts of its faces together."]}}